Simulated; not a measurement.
{"formula": "EuYRh2B2N2", "space_group": "P4mm", "property": "orbital make-up of the electronic states", "method": {"name": "r²SCAN, with Löwdin's projections of the states", "program": "our DFT code", "known_error": "In our tests on 61 crystals, our DFT code and VASP agreed within 0.05 eV on a centre and 1 point on a share nine times in ten, but another choice of orbitals often changes a share by 10 to 60% of itself, and typically moves a centre by 0.1 eV, or by 0.3 for an early metal's d and 0.7 for a metal's p."}, "notes": ["Our DFT code projects the states on free atoms' orbitals, made orthogonal by Löwdin's method, and our own script averages over energy, so counts and shares are approximate.", "A shell's centre is the mean energy of the middle 80% of its filled states, over all its element's atoms, and its marks are the means around their 10% and 90% points. Its count includes its share of the bonds, so a formally empty shell has one too.", "What a shell has below the lowest energy that is counted, as in the 2s bands of N, O and F, is left out, so its count can be short.", "Energies are from the Fermi level, and states are counted down to −12 eV. A shell may have gaps between its marks, so its centre is a mean and needn't be a level. Weight in a distant band can pull a mark far out, and the centre too.", "Densities of states are of both spins, and are converged to about 5%, except beside narrow peaks and in dips. Those at the Fermi level are averaged over about 0.1 eV, so beside a steep edge they take in its tail.", "The rest of the states lies in shells that aren't named, such as most elements' outer s, or in no orbital, as between the atoms. Most metals' empty p shells aren't projected on, so their neighbours' counts and shares take in part of that weight.", "The d shells of Eu and Y are wide enough to take in part of the neighbours' states, so their weight in the filled states and at the Fermi level can be too high.", "These states are calculated without spin–orbit coupling, which would split Eu 4f.", "The remaining notes are on the crystal's structure and ground state.", "r²SCAN puts Eu's filled 4f levels too high, which narrows the gap of a compound of divalent Eu or closes it, and its volume can be 5% too small. It also binds trivalent Eu too weakly, by about 0.6 eV for each Eu atom beyond its usual error, in our test against measurement.", "r²SCAN can choose the wrong magnetic order in a metal."], "caution": "The crystal's structure or ground state is in some doubt; see the notes after the results.", "structure": {"cell": {"a": 3.747, "c": 7.438}, "sites": [["Eu", "1a", 0, 0, 0], ["Y", "1b", 0.5, 0.5, 0.3311], ["Rh", "2c", 0.5, 0, 0.6651], ["B", "1a", 0, 0, 0.5159], ["B", "1b", 0.5, 0.5, 0.8236], ["N", "1a", 0, 0, 0.3205], ["N", "1b", 0.5, 0.5, 0.0184]], "relaxed_in": "r²SCAN", "starting_structure": "a calculated one from the Open Quantum Materials Database"}, "values": {"filled_shells": {"Eu 5d": {"electrons_per_atom": 1.4, "centre_eV": -3.73, "lower_mark_eV": -7.1, "upper_mark_eV": -1.2}, "Eu 4f": {"electrons_per_atom": 6.6, "centre_eV": -0.41, "lower_mark_eV": -0.8, "upper_mark_eV": -0.1}, "Y 4d": {"electrons_per_atom": 1.5, "centre_eV": -3.53, "lower_mark_eV": -6.6, "upper_mark_eV": -1.0}, "Rh 4d": {"electrons_per_atom": 8.2, "centre_eV": -2.9, "lower_mark_eV": -5.9, "upper_mark_eV": -1.0}, "B 2p": {"electrons_per_atom": 2.0, "centre_eV": -4.71, "lower_mark_eV": -6.6, "upper_mark_eV": -1.5}, "N 2p": {"electrons_per_atom": 4.0, "centre_eV": -4.1, "lower_mark_eV": -6.5, "upper_mark_eV": -1.8}}, "states_at_the_fermi_level_per_eV_per_atom": 0.56, "mean_states_per_eV_per_atom_in_ranges_from_the_fermi_level": {"−1.5 to 0 eV": 0.93, "−0.3 to 0 eV": 0.94, "0 to 0.3 eV": 0.3, "0 to 1.5 eV": 0.26}, "shares_at_the_fermi_level_percent": {"Eu 4f": 62, "Rh 4d": 16, "B 2p": 7, "N 2p": 5, "Y 4d": 4, "Eu 5d": 3, "the rest": 4}, "states_at_the_fermi_level_per_eV_per_atom_of_its_element": {"Eu 5d": 0.13, "Eu 4f": 2.75, "Y 4d": 0.16, "Rh 4d": 0.35, "B 2p": 0.15, "N 2p": 0.11}}, "ground_state": {"method": "r²SCAN", "program": "our DFT code", "energy_above_hull_meV_per_atom": 5, "magnetic_order": "ferromagnetic", "kind_of_order_is_decided_in_this_method": false}, "notes_on_the_results": {"notes": ["Within 1.5 eV of the Fermi level the density of states, per eV and atom and averaged over about 0.1 eV, is highest (2.02) at −0.50 eV. It stays above half of that from −0.62 to −0.12 eV. Within 1.5 eV of the Fermi level it is lowest (0.13) at +0.60 eV.", "The remaining notes are on the crystal's structure and ground state.", "The magnetic order is undecided, since the lowest states are too close to rank with confidence."]}, "run_times": {"this_property": ["Our DFT code, r²SCAN single point with density of states (8 atoms, 500 k-points, 2,916-point k-mesh for the density of states, spin-polarised): 67 s on 16 vCPUs (Intel Xeon)."]}}